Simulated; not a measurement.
{"property": "capture of carriers at a defect's level", "host": "germanium", "formula": "Ge", "space_group": "Fd-3m", "defect": "an interstitial H", "symbol": "H_i", "level": "(0/-1)", "method": "Every value is calculated by DFT, and not measured, in our plane-wave PAW DFT code. Each is under its method's name: the screened hybrid HSE06; DD-r²SCAN, which is r²SCAN with a share of 1/ε∞ = 0.065 of unscreened exact exchange; the middle-range hybrid HISS; or plain r²SCAN, whose gap is too narrow. The cell has 216 sites, on the measured lattice (at 298 K, doi:10.1107/S0021889875010965), with a shifted 2×2×2 k-mesh and smooth cutoffs centred on 480 eV (HSE06 and HISS) and 510 eV (DD-r²SCAN and r²SCAN). The defect's runs and the band edges take large frozen cores for Ge. Each charge's start came from a search of many sites, shapes and spins in r²SCAN and HSE06, on an earlier build. HSE06 relaxed those starts. To find two states that a downhill path joins, one charge's structure is then given the other charge and relaxed. Each method relaxed both states at those spins, and followed each along the line through the minima, with closed shells kept unpolarised. Lower electronic states were searched for at both minima's structures, and not at the other points. The points take a looser SCF tolerance than the default, which moved a test's energy by under 0.2 meV. Where the carrier leaves its orbital on the defect, the difference of the two curves is extended as a straight line. Levels have Kumagai and Oba's correction (Phys. Rev. B 89, 195205), and count from that method's own band edges. Cross-sections follow Alkauskas, Yan and Van de Walle (Phys. Rev. B 90, 075202), on each method's anharmonic curves. All take HSE06's electron–phonon coupling with the bands within 26 meV of the edge, uncorrected for the cell's charge, and a point charge's Sommerfeld factor at HSE06's harmonic mean mass. That analysis is by our own code. There is no spin–orbit coupling, dispersion term, vibrational entropy or narrowing of the gap by vibrations.", "lab_check": {"result": "This kind missed most of the marks that were set before it was compared with measurements. Only its levels passed. The figures are HSE06's, mostly for Si, Ge and GaN, and no gate oxide or silicon nitride was checked.", "levels": "Passed in HSE06 and DD-r²SCAN, and missed in the other two. 55 of 57 were found, and missed by 0.13 eV on average (10% of the gap), and by up to 0.67. DD-r²SCAN's missed by 0.13, HISS's by 0.18 and r²SCAN's by 0.28. Differences within a host missed by 0.14 eV, which is 90% of their mean size, though those over 0.2 eV had the right sign in 93% of pairs. The only three in oxides (Ga₂O₃ and ZnO) were all about 0.4 eV too shallow (34 to 71% of their depth). HSE06's gaps of GaN and AlN are 8% too narrow, and the other hybrids' 5 to 16% too wide. Oxides' gaps may be further off.", "relaxation_energies": "Missed. 20 were too large by 0.17 eV on average (53% of the measured mean), as an offset and not a factor, and the other hybrids' were larger still. In GaN about 0.07 eV of that comes from how the measured ones are defined. Changes within a host were good to 28%, and those over 0.1 eV had the right sign in 96% of pairs. Ten phonon energies were 37% too low, largely as they leave out the ions beyond the cell.", "light": "Missed. All 16 energies were too low, by 0.45 eV on average (17%; DD-r²SCAN's missed by 12% and HISS's by 11%) and by up to 1.3 in ZnO, though changes over 0.2 eV within a host all had the right sign. Ten widths in GaN were within 11% on average, but their order was unreliable.", "cross_sections": "Missed badly. 30 of 44 got a value. The 16 that release under three times their relaxation energy were off by a median factor of 10, and by up to 10⁵. The other 14 were off by a median factor of about 6,000, and by up to 10¹⁰ or more, nearly all too low, as were all 7 at attractive centres.", "barriers": "Missed. The cross-sections' own had a value for only 11, which missed by 0.02 eV on average, or as much as their size. Of the 16 classical barriers on the curves, 8 were under 0.1 eV, and the rest were 0.12 to 2.3 eV. So a high barrier or a small cross-section here doesn't show that the real capture is slow."}, "known_error": "A random sample, of 69 levels of 25 defects, was repeated in HSE06 in a cell about twice as large, at one k-point. In gaps over 2 eV the levels moved by 0.3% of the gap on average, the relaxation energies by 1.5% of their mean and the barriers by 5% of theirs. In narrower gaps those were 1.3%, 7% and 27%, the last mostly in a few cases. Cross-sections typically moved under twofold, but at worst by over 10⁵ (in Ge). By the later, fuller set of those repeats, about one in nine distances between the minima, and one in seven Huang–Rhys factors, moved by 10% or more. Searching 26 crossings in all coordinates changed their barriers by about 20% of their mean, and lowered 5 by over 0.1 eV. In a small cell, VASP's HSE06 repeated 172 sums of the two relaxation energies to 0.3% of their mean in the wider gaps, and to 0.5% in the narrower. In one more it ended in another electronic state, and was 55% higher. A barrier that rests on an extended curve is rough. Searching 61 defects again, with three times the random moves, found a lower state at 7 of their 183 stable charges (4%).", "definitions": "Q is the mass-weighted distance along the straight line from the higher charge's minimum (x = 0) to the lower's (x = 1). A charge's relaxation energy is its energy at the other's structure above its own minimum. Its phonon energy is from the cell's curvature along Q about that minimum, and its Huang–Rhys factor counts the phonons in its relaxation. A barrier on the curves is the least classical energy at which the two states meet, with the carrier at its band's edge. Tunnelling or a crossing off the line can make a real activation energy far lower, and a repulsive centre's field adds to it. Marcus's is (released − λ)²/4λ, for the mean relaxation energy λ, where the two are within twofold. A capture is inverted if it releases more than the final charge's relaxation energy. Light's energies are vertical ones, between the level and that band's edge. They're given where they lie in the gap and both charges keep the carrier on the defect, and don't show that it glows. A width is at half height, for a Gaussian. It takes one vibration along the line for all those in the cell, and so is narrower than they would give wherever soft and stiff ones both take part. A cross-section is for direct capture by many phonons alone, into one final structure, and is the coefficient over √(3kT/m), with the density-of-states mass. It leaves out capture through excited or hydrogen-like states, other vibrations, Auger capture and light, so a real one can be far larger. The carrier is taken to be in its band, though many oxides trap holes by themselves. A host's atom between the sites, with an empty site beside it, has sometimes just swung aside by about 1 Å, with its bonds whole. A small v is a vacancy.", "band_gap_eV": {"HSE06": 0.79, "DD-r²SCAN": 0.7, "HISS": 1.06, "r²SCAN": 0.45}, "level_above_valence_band_eV": {"HSE06": 0.07, "DD-r²SCAN": 0.07, "HISS": 0.23}, "distance_between_the_minima_u½Å": {"HSE06": 2.34, "DD-r²SCAN": 2.25, "HISS": 2.47}, "longest_move_of_an_atom_Å": {"HSE06": 0.17, "DD-r²SCAN": 0.16, "HISS": 0.23}, "states": [{"charge": 0, "net_spin_μB": 1, "structure_in_HSE06": "One H lies between the sites, with 1 Ge at 1.64 Å.", "relaxation_is_a_rough_one_from_an_extended_curve_in": "HSE06 and DD-r²SCAN", "relaxation_energy_eV": {"HSE06": 0.1, "DD-r²SCAN": 0.1, "HISS": 0.15}, "phonon_energy_meV": {"HSE06": 13, "DD-r²SCAN": 13, "HISS": 14}, "Huang_Rhys_factor": {"HSE06": 7.6, "DD-r²SCAN": 7.6, "HISS": 10.0}}, {"charge": -1, "net_spin_μB": 0, "structure_in_HSE06": "One H lies between the sites, with 1 Ge at 1.67 Å.", "relaxation_energy_eV": {"HSE06": 0.13, "DD-r²SCAN": 0.12, "HISS": 0.22}, "phonon_energy_meV": {"HSE06": 14, "DD-r²SCAN": 14, "HISS": 18}, "Huang_Rhys_factor": {"HSE06": 9.0, "DD-r²SCAN": 8.3, "HISS": 12.0}}], "electron_capture": {"reaction": "H_i(0) + e⁻ → H_i(-1)", "centre": "neutral", "energy_released_eV": {"HSE06": 0.72, "DD-r²SCAN": 0.64, "HISS": 0.83}, "barrier_rests_on_an_extended_curve_in": "HSE06, DD-r²SCAN and HISS", "barrier_on_the_curves_eV": {"HSE06": 0.63, "DD-r²SCAN": 0.51, "HISS": 0.31}, "Marcus's_barrier_eV": {"HSE06": 0.84, "DD-r²SCAN": 0.66, "HISS": 0.56}, "emitted_light_eV": {"HSE06": 0.6, "DD-r²SCAN": 0.52, "HISS": 0.61}, "its_width_at_0_K_eV": {"HSE06": 0.1, "DD-r²SCAN": 0.1, "HISS": 0.15}, "absorbed_light_that_frees_the_carrier_eV": {"HISS": 0.98}, "doubts_on_the_cross_section": "In HSE06 the capture releases over three times its relaxation energy, where one vibration gives far too little, and other routes usually take over.", "direct_multiphonon_cross_section_at_300_K_cm²": {"HSE06": 2e-23, "DD-r²SCAN": 8.4e-22, "HISS": 1e-19}, "its_range_among_the_hybrids_in_decades": 3.7, "in_HSE06": {"coupling_eV_per_u½Å": 0.0098, "coupling_taken_at": "H_i(0)", "Sommerfeld_factor_at_300_K": 1.0, "coefficient_at_300_K_cm³_per_s": 5.1e-16, "cross_section_cm²": {"150 K": "under 1e-24", "450 K": 4.8e-21}, "its_activation_energy_near_300_K_eV": 0.38}}, "hole_capture": {"reaction": "H_i(-1) + h⁺ → H_i(0)", "centre": "attractive", "energy_released_eV": {"HSE06": 0.07, "DD-r²SCAN": 0.07, "HISS": 0.23}, "barrier_rests_on_an_extended_curve_in": "HSE06, DD-r²SCAN and HISS", "barrier_on_the_curves_eV": {"HSE06": 0.0, "DD-r²SCAN": 0.0, "HISS": 0.02}, "Marcus's_barrier_eV": {"HSE06": 0.0, "DD-r²SCAN": 0.0, "HISS": 0.0}, "emitted_light_eV": {"HISS": 0.08}, "absorbed_light_that_frees_the_carrier_eV": {"HSE06": 0.2, "DD-r²SCAN": 0.19, "HISS": 0.45}, "doubts_on_the_cross_section": "A value over 1.1e-13 cm² passes what s-wave scattering allows at 300 K, so it only shows that the capture is very fast.", "direct_multiphonon_cross_section_at_300_K_cm²": {"HSE06": 2.2e-13, "DD-r²SCAN": 2e-13, "HISS": 2.7e-13}, "its_range_among_the_hybrids_in_decades": 0.1, "in_HSE06": {"coupling_eV_per_u½Å": 0.035, "coupling_taken_at": "H_i(0)", "Sommerfeld_factor_at_300_K": 3.2, "coefficient_at_300_K_cm³_per_s": 4.1e-06, "cross_section_cm²": {"150 K": 5.4e-13, "450 K": 1.3e-13}, "its_activation_energy_near_300_K_eV": -0.03}}, "agreement_between_methods": {"the_level_lies": {"in the gap's lower half": "HSE06, DD-r²SCAN and HISS"}, "the_lower_barrier_on_the_curves_is": {"the hole's": "HSE06, DD-r²SCAN and HISS"}, "the_electron's_capture_is": {"inverted": "HSE06, DD-r²SCAN and HISS"}, "the_hole's_capture_is": {"not inverted": "HSE06 and DD-r²SCAN", "inverted": "HISS"}, "range_of_λ_among_the_hybrids_as_percent_of_its_mean": 58}, "atoms_in_HSE06": {"orbital_that_takes_the_carrier": "By Löwdin's projections at x = 0.5 and one k-point, which can make like atoms differ, it has 24% on Ge11 (mostly p) and 8% on H1 (mostly s), and 23% on the half of the atoms that is furthest from the defect.", "bonds_and_near_distances_that_change_most_Å_from_0_to_-1": ["Ge11–Ge1 2.799 → 2.750", "Ge1–H1 1.643 → 1.674", "Ge5–Ge1 2.449 → 2.424", "Ge6–Ge1 2.449 → 2.424", "Ge7–Ge1 2.449 → 2.424", "Ge13–Ge12 2.464 → 2.450"], "columns": "atom | place at x = 0, in Å from the defect's middle | move to x = 1, in Å | moments at x = 0 and 1, in μB", "nearest_atoms": ["H1 | 0.00 0.00 0.00 | -0.09 -0.09 0.09 | 0.09 0.00", "Ge1 | 0.95 0.95 -0.95 | -0.07 -0.07 0.07 | 0.05 0.00", "Ge2 | 1.25 -1.63 1.63 | -0.02 0.00 0.00 | 0.01 0.00", "Ge3 | -1.63 -1.63 -1.25 | 0.00 0.00 0.02 | 0.01 0.00", "Ge4 | -1.63 1.25 1.63 | 0.00 -0.02 0.00 | 0.01 0.00", "Ge5 | -0.24 2.72 0.24 | 0.00 -0.02 0.00 | 0.03 0.00", "Ge6 | -0.24 -0.24 -2.72 | 0.00 0.00 0.02 | 0.03 0.00", "Ge7 | 2.72 -0.24 0.24 | -0.02 0.00 0.00 | 0.03 0.00", "Ge8 | -3.01 -0.19 0.19 | -0.01 -0.01 0.01 | 0.01 0.00", "Ge9 | -0.19 -3.01 0.19 | -0.01 -0.01 0.01 | 0.01 0.00", "Ge10 | -0.19 -0.19 3.01 | -0.01 -0.01 0.01 | 0.01 0.00", "Ge11 | 2.56 2.56 -2.56 | -0.10 -0.10 0.10 | 0.24 0.00", "Ge12 | 4.01 1.20 -4.01 | -0.02 0.06 0.02 | 0.03 0.00", "Ge13 | 5.44 2.62 -5.44 | 0.00 -0.01 0.00 | 0.03 0.00"]}, "curves_in_HSE06": {"columns": "x | Q in u½Å | the cell's energy in eV above its own minimum, of H_i(0) | of H_i(-1). Brackets mark a point that the curve leaves out, as one charge's electrons are changing their state there or before it, and a dash one that wasn't obtained.", "points": ["-4.90 | -11.46 | 2.540 | –", "-3.53 | -8.26 | 1.382 | (2.236)", "-2.32 | -5.44 | 0.604 | (1.287)", "-1.19 | -2.78 | 0.154 | 0.585", "0.00 | 0.00 | 0.000 | 0.128", "0.25 | 0.58 | 0.006 | 0.072", "0.50 | 1.17 | 0.025 | 0.032", "0.75 | 1.75 | 0.054 | 0.008", "1.00 | 2.34 | (0.077) | 0.000", "2.04 | 4.77 | (0.272) | 0.144", "3.11 | 7.28 | (0.741) | 0.602", "4.22 | 9.86 | (1.515) | 1.390", "5.43 | 12.69 | – | 2.566"]}, "host_crystal": {"primitive_cell_Å": ["0.0000 2.8289 -2.8289", "-2.8285 -2.8288 0.0000", "0.0000 2.8289 2.8289"], "supercell_matrix": [[3, 6, 3], [3, 0, 3], [3, 0, -3]], "nearest_image_Å": 17, "means_over_directions_in_HSE06": {"optical_permittivity": 15.36, "static_permittivity": 15.4}, "masses_of_one_band_and_valley_in_HSE06": {"electron": {"density_of_states": 0.21, "harmonic_mean": 0.12}, "hole": {"density_of_states": 0.39, "harmonic_mean": 0.077}}}, "notes_on_the_results": {"notes_with_values_in_HSE06_unless_they_name_another_method": ["This H_i(0) lies 0.09 eV above the lowest that was found at that charge, and so is metastable. The level between the two charges' lowest states is at 0.16 eV from the valence band's edge.", "H_i(0) is never the lowest charge (a negative U), by at least 0.27 eV: +1 and -1 are equal at 0.43 eV from the valence band's edge.", "In r²SCAN a carrier spread over the cell on relaxing, so there are no values."]}, "run_times": ["HSE06 relaxation and search for lower electronic states in our DFT code, 4 runs (217 atoms): 43 to 96 s each on one H200.", "HSE06 in our DFT code: both charges' relaxations, the points of both curves, and the searches for lower electronic states (217 atoms): 541 s on one H200.", "HSE06 relaxation of the perfect supercell, and band edges in the primitive cell, in our DFT code (216 atoms): 23 s on one H200.", "HSE06 electron–phonon couplings with the band edges in our DFT code (217 atoms): 380 s on one H200.", "DD-r²SCAN in our DFT code: both charges' relaxations, the points of both curves, and the searches for lower electronic states (217 atoms): 983 s on one H200.", "DD-r²SCAN relaxation of the perfect supercell, and band edges in the primitive cell, in our DFT code (216 atoms): 24 s on one H200.", "HISS in our DFT code: both charges' relaxations, the points of both curves, and the searches for lower electronic states (217 atoms): 525 s on one H200.", "HISS relaxation of the perfect supercell, and band edges in the primitive cell, in our DFT code (216 atoms): 38 s on one H200.", "r²SCAN in our DFT code: both charges' relaxations, the points of both curves, and the searches for lower electronic states (217 atoms): 3,276 s on 32 vCPUs (AMD EPYC).", "r²SCAN relaxation of the perfect supercell, and band edges in the primitive cell, in our DFT code (216 atoms): 76 s on 32 vCPUs (AMD EPYC)."]}